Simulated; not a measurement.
{"title": "Cl• breaking the last Si–Ge back bond of (*Ge)SiCl₃, from the Si side, on Si(100)-(2×1), with one Cl on each dimer atom (after 2 Cl₂)", "sort": "a radical's attack on the last back bond", "process": "chemical etching, by neutral molecules or atoms in a vacuum, with no ions, light or solvent", "equation": "(*Ge)SiCl₃ + Cl(g) → *Ge• + SiCl₄(g)", "notation": "A star marks an atom that is bound to the rest of the solid, a dot a dangling bond, and (g) one molecule or atom in the gas.", "surface": "Si(100)-(2×1), with one Cl on each dimer atom. Ge took the place of three of the Si atoms that bind the reacting atom to the solid. The surface had already been through (*Ge)₂(*GeCl)SiCl + Cl₂(g) → (*Ge)₂SiCl₂ + *GeCl₂. Then came (*Ge)₂SiCl₂ + Cl₂(g) → (*Ge)SiCl₃ + *GeCl. Each earlier step gave the lowest such product that a search found, whatever its barrier.", "molecules": ["Cl, chlorine atom"], "series": [{"series": "A radical breaks one of a surface atom's bonds (the etchant: Cl; the surface: Si(100)-(2×1), with one Cl on each dimer atom; the site: 1; the atom's end groups: Cl₃; the atom's bonds to the solid: 1; the atom that the radical attacks: the reacting one; the earlier steps: 2 × Cl₂; the kind of bond: one to the solid)", "what_changes": "the atom's replaced neighbours", "here": "3 Ge, bond to *Ge (a back bond)"}, {"series": "A radical breaks one of a surface atom's bonds (the etchant: Cl; the surface: Si(100)-(2×1), with one Cl on each dimer atom; the site: 1; the atom's end groups at first: Cl; the atom that the radical attacks: the reacting one; the atom's replaced neighbours: 3 Ge; the kind of bond: one to the solid; the earlier steps' gas: Cl₂)", "what_changes": "the number of earlier steps on that atom, and where an atom has unlike bonds the one that breaks", "here": "2, (*Ge)SiCl₃, bond to *Ge (a back bond)"}, {"series": "A radical breaks one of a surface atom's bonds (the etchant: X; the surface: Si(100)-(2×1), with one X on each dimer atom; the site: 1; the bond: to *Ge (a back bond); the atom's end groups: X₃; the atom's bonds to the solid: 1; the atom that the radical attacks: the reacting one; the earlier steps: 2 × X₂; the atom's replaced neighbours: 3 Ge)", "what_changes": "the halogen X", "here": "Cl"}], "method": {"slab": "The slab was cut from the bulk crystal, with 7 atomic layers and an H-capped back. The lowest 2 layers and their H are held. For this record DFT relaxed all but the 32 held atoms of the slab's 84 (Ge₃Si₅₃H₁₆Cl₁₂), in a periodic cell of 10.87 by 10.87 Å at 90° (1.18 nm²) that is 27.5 Å high.", "dft": "Plane-wave PAW DFT, with a cutoff of 510 eV (around which the plane waves fade out), a 2×2 mesh of k-points shifted from Γ by 0.5 and 0.5 of a step, Gaussian smearing of 0.01 eV and a dipole correction. Each gas is one molecule in a box, at the same cutoff. Structures were converged on r²SCAN+rVV10's own forces, to 0.03 eV/Å unless a doubt says otherwise, by our optimiser, in which a learned potential only chooses the next point. Each energy is then a single point with a search for lower electronic states, magnetic ones included. The values in HSE06-D3(BJ), rev-vdW-DF2 and RPBE are such single points on r²SCAN+rVV10's structures, and not those methods' own minima or saddles. RPBE has no dispersion term, so can put a state that dispersion binds, as it does a large adsorbed molecule, far too high.", "search": "Paths were searched with the potential PET-MAD (PET-MAD-S 1.6, learned from r²SCAN without spin), with D3(BJ) added. From 1 choice of reacting atoms it relaxed 95 poses with the bonds half made, tried to climb from 1 of them to saddles, and drove the bonds from 10 other starts, and found 11 paths, repeats included. 3 of the lowest paths were then tried in DFT. The record gives one that runs downhill from the gas if there is one, and otherwise the lowest, preferring those without side reactions. Each saddle has a negative curvature in DFT, and was followed down on both sides. A lower path, or another reaction altogether, may exist. Any barrier between the gas and the path's start wasn't searched for in DFT. Beside those counts, a second search from 21 new starts, with another learned potential, offered DFT two further paths. The path that is given came from it. Paths that begin after some other reaction were refused. The lowest product was also sought by a second search, from new starts. In a further try DFT led the etchant to the bond along 5 open lines, which PET-MAD had helped to choose. On a line, one of the etchant's atoms was held near points 0.2 Å apart while the rest relaxed roughly, and was then let go. Saddles were sought freely from the humps of any line that ended as asked. Of 5 starts, 5 gave the step's new bonds with no other change, and none took the etchant to another atom or bond. On 1 line of the former, the saddle that was found led elsewhere. That gave no sound path that is over 0.1 eV lower.", "clusters": "A value “on a cluster” is the slab's in HSE06-D3(BJ), plus the named method's less HSE06-D3(BJ)'s on H15Cl6Ge3Si6, which is cut from each structure around the reacting atoms, with H on its 15 cut bonds. A gas is its own cluster. Those runs are the DFT code's, all-electron and scalar-relativistic, with the functionals in x2c-TZVPPall with added diffuse functions, and with no counterpoise correction. Whatever the cluster leaves out, such as most of a molecule's binding by dispersion, stays the hybrid's. As a test of the cut, the change from r²SCAN+rVV10 to HSE06-D3(BJ) in the barrier differs by 0.01 eV between cluster and slab, or 1% of that value.", "zero_point_terms": "They are harmonic, from the vibrations of 11 atoms at and around the reacting bonds, with all the others held.", "warnings": "The optimiser's points go through the program's interface for dynamics, which can warn of a trajectory's energy whenever the search jumps to an unrelated structure. A real change of electronic state at a given structure shows against its single point, and is then listed as a doubt."}, "known_errors": ["For five abstractions of H from silanes and germane by H or Br atoms in the gas, whose measured activation energies are 0.03 to 0.22 eV, r²SCAN+rVV10 and HSE06-D3(BJ) gave no barrier, and CCSD(T) on r²SCAN+rVV10's paths was 67% too low, so all missed our mark. The highest step of one atom's removal didn't predict the measured activation energies of eight whole etches of Si and SiO₂, and missed our mark. Three of those, all by halogens or their atoms, had a stage for which no path to a stable product was found, and the other five were off by 0.8 eV on average (about 80%).", "In a random 44 steps with a whole barrier, a harder search from another seed moved that by a mean 0.04 eV (3%), and lowered no highest saddle by over 0.05 eV, but in two it found only a barrier 0.3 or 0.5 eV (5 or 48%) higher. Of eight with a partial or stray path, it lowered one by 1.05 eV (75% of those barriers' mean). Of 11 with no barrier, it gave a saddle in one. ", "Energies are electronic ones, extrapolated to no smearing, with no zero-point, thermal or entropy terms and no spin–orbit coupling. They hold for this slab and coverage, and the slab's size wasn't varied for this case.", "A surface that earlier steps prepared may not be in its lowest form. ", "The earlier steps leave the group in a pit, where its neighbours' new atoms can press on it, and its leaving relieves that strain. ", "A radical's barrier depends on the side from which it comes, and even a harder search can miss the best side. "], "doubts": ["Semilocal DFT spreads an unpaired electron too widely, which usually lowers a radical's barriers, and can remove them.", "Spin–orbit coupling is left out. It lowers a free halogen atom more than a bound one, so energies from the gas are too low, slightly for Cl and most for I.", "Some of these results are doubtful; see the notes after them."], "reacting_bonds": {"mechanism_searched": "The radical binds to the reacting Si atom, and the bond parts. An attack on the bond's other atom is another step.", "site_and_mechanism": "directly", "bonds_to_form": ["Si49–Cl85"], "bonds_to_break": ["Si49–Ge41"]}, "outcome": "One saddle was found on the path.", "values": [{"quantity": "barrier", "definition": "The energy of the saddle less that of the adsorbed complex. The path itself starts 0.06 eV above the latter, and no barrier between those two was calculated.", "eV": {"r²SCAN+rVV10": 0.46, "HSE06-D3(BJ)": 0.66, "rev-vdW-DF2": 0.37, "RPBE": 0.44, "ωB97M-V on a cluster": 0.79}, "agreement": "The slab's 3 methods with dispersion span 0.29 eV, or 63% of r²SCAN+rVV10's value.", "zero_point_term_to_add_eV": {"r²SCAN+rVV10": -0.01}}, {"quantity": "saddle's energy from the gas", "definition": "The energy of the saddle less that of the reactants apart. It's negative where the saddle lies below the gas's level.", "eV": {"r²SCAN+rVV10": 0.07, "HSE06-D3(BJ)": 0.35, "rev-vdW-DF2": -0.11, "RPBE": 0.28, "ωB97M-V on a cluster": 0.61}, "agreement": "The slab's 3 methods with dispersion disagree on the sign, and span 0.46 eV. RPBE, without dispersion, has the same sign as r²SCAN+rVV10.", "zero_point_term_to_add_eV": {"r²SCAN+rVV10": 0.0}}, {"quantity": "reverse barrier", "definition": "The energy of the saddle less that of the path's end.", "eV": {"r²SCAN+rVV10": 4.79, "HSE06-D3(BJ)": 4.87, "rev-vdW-DF2": 4.38, "RPBE": 5.95, "ωB97M-V on a cluster": 5.23}, "agreement": "The slab's 3 methods with dispersion span 0.49 eV, or 10% of r²SCAN+rVV10's value.", "zero_point_term_to_add_eV": {"r²SCAN+rVV10": -0.03}}, {"quantity": "adsorption energy", "definition": "The energy of the adsorbed complex less that of the reactants apart. It's negative where the gas binds, before it reacts. Only places near the reacting sites were searched.", "eV": {"r²SCAN+rVV10": -0.39, "HSE06-D3(BJ)": -0.3, "rev-vdW-DF2": -0.49, "RPBE": -0.16, "ωB97M-V on a cluster": -0.18}, "agreement": "The slab's 3 methods with dispersion agree on the sign, and span 0.19 eV, or 49% of r²SCAN+rVV10's value. RPBE, without dispersion, has the same sign as r²SCAN+rVV10.", "zero_point_term_to_add_eV": {"r²SCAN+rVV10": 0.01}}, {"quantity": "reaction energy", "definition": "The energy of the products apart less that of the reactants apart. It's negative where the step releases energy. The surface after was relaxed from this path's end, and may not be in its lowest form.", "eV": {"r²SCAN+rVV10": -4.4, "HSE06-D3(BJ)": -4.11, "rev-vdW-DF2": -4.19, "RPBE": -5.86, "ωB97M-V on a cluster": -4.23}, "agreement": "The slab's 3 methods with dispersion agree on the sign, and span 0.29 eV, or 7% of r²SCAN+rVV10's value. RPBE, without dispersion, has the same sign as r²SCAN+rVV10.", "zero_point_term_to_add_eV": {"r²SCAN+rVV10": 0.02}}, {"quantity": "reaction energy before anything leaves", "definition": "The energy of the path's end less that of the reactants apart.", "eV": {"r²SCAN+rVV10": -4.72, "HSE06-D3(BJ)": -4.52, "rev-vdW-DF2": -4.49, "RPBE": -5.67, "ωB97M-V on a cluster": -4.62}, "agreement": "The slab's 3 methods with dispersion agree on the sign, and span 0.23 eV, or 5% of r²SCAN+rVV10's value. RPBE, without dispersion, has the same sign as r²SCAN+rVV10.", "zero_point_term_to_add_eV": {"r²SCAN+rVV10": 0.03}}, {"quantity": "desorption energy of what leaves", "definition": "The energy of the products apart less that of the path's end. It includes the surface's relaxation afterwards, and no barrier to it was searched for.", "eV": {"r²SCAN+rVV10": 0.32, "HSE06-D3(BJ)": 0.4, "rev-vdW-DF2": 0.3, "RPBE": -0.19, "ωB97M-V on a cluster": 0.39}, "agreement": "The slab's 3 methods with dispersion agree on the sign, and span 0.10 eV, or 31% of r²SCAN+rVV10's value. RPBE, without dispersion, has the opposite sign to r²SCAN+rVV10.", "zero_point_term_to_add_eV": {"r²SCAN+rVV10": -0.01}}], "rate_constants": {"about": "log₁₀ of rates in s⁻¹ over one saddle at one site, by harmonic transition-state theory. Each takes its method's energies, and r²SCAN+rVV10's quantum vibrations of the atoms that the zero-point terms cover, with those under 50 cm⁻¹ raised to that. The spread is that of the methods with dispersion. It isn't the whole error, since tunnelling, other paths, anharmonic motion and the other atoms' entropy are left out. None is given where a barrier is too low for the theory, or from a molecule that the method binds by under 3kT. They haven't been checked against measurements, and aren't rates of growth or etching.", "tables": [{"of": "From the gas over the saddle. It's for a free site and an ideal gas at 1 Torr, and holds while adsorbed molecules mostly desorb again. None is given where they would mostly fill the site.", "rates": [{"celsius": 25, "log10_per_second": {"r²SCAN+rVV10": 3.2, "HSE06-D3(BJ)": -1.5, "rev-vdW-DF2": null, "RPBE": -0.3, "ωB97M-V on a cluster": -5.9}}, {"celsius": 250, "log10_per_second": {"r²SCAN+rVV10": 3.9, "HSE06-D3(BJ)": 1.2, "rev-vdW-DF2": null, "RPBE": 1.9, "ωB97M-V on a cluster": -1.3}}, {"celsius": 600, "log10_per_second": {"r²SCAN+rVV10": 4.3, "HSE06-D3(BJ)": 2.7, "rev-vdW-DF2": null, "RPBE": 3.1, "ωB97M-V on a cluster": 1.2}}]}, {"of": "From the adsorbed complex over the saddle. The molecule can desorb instead, so this doesn't rank gases by how readily they react.", "rates": [{"celsius": 25, "log10_per_second": {"r²SCAN+rVV10": 5.0, "HSE06-D3(BJ)": 1.7, "rev-vdW-DF2": 6.5, "RPBE": 5.3, "ωB97M-V on a cluster": -0.5}, "spread_in_decades": 7.0}, {"celsius": 250, "log10_per_second": {"r²SCAN+rVV10": 8.3, "HSE06-D3(BJ)": 6.5, "rev-vdW-DF2": 9.2, "RPBE": 8.5, "ωB97M-V on a cluster": 5.2}, "spread_in_decades": 4.0}, {"celsius": 600, "log10_per_second": {"r²SCAN+rVV10": 10.1, "HSE06-D3(BJ)": 9.0, "rev-vdW-DF2": 10.6, "RPBE": null, "ωB97M-V on a cluster": null}}]}, {"of": "Backwards from the path's end over the saddle. The molecule can desorb instead, so this doesn't rank gases by how readily they react.", "rates": [{"celsius": 25, "log10_per_second": {"r²SCAN+rVV10": -68.8, "HSE06-D3(BJ)": -70.1, "rev-vdW-DF2": -61.8, "RPBE": null, "ωB97M-V on a cluster": -76.2}, "spread_in_decades": 14.4}, {"celsius": 250, "log10_per_second": {"r²SCAN+rVV10": -34.1, "HSE06-D3(BJ)": -34.8, "rev-vdW-DF2": -30.1, "RPBE": null, "ωB97M-V on a cluster": -38.3}, "spread_in_decades": 8.2}, {"celsius": 600, "log10_per_second": {"r²SCAN+rVV10": -15.7, "HSE06-D3(BJ)": -16.1, "rev-vdW-DF2": -13.3, "RPBE": null, "ωB97M-V on a cluster": -18.2}, "spread_in_decades": 4.9}]}]}, "notes": ["A separate search over sites and conformers found no product of this equation alone that lies more than 0.05 eV below this path's."], "states": {"about": "All of these are r²SCAN+rVV10's, unless a key names another method. An atom's number is its place in the cell, and a bonded neighbour is any atom within about 1.3 times the sum of the covalent radii, which at a saddle can be a mere contact. Energies count from the surface before the step, with any arriving gas far away. An imaginary wavenumber is from DFT's curvature along a direction that the optimiser's model gave, so its size is a lower limit. Bader's charges are left out where their basins were doubtful, and on a slab with covalent bonds between like atoms, where their signs can mislead. Löwdin's are on another scale, and are too positive by the electrons that their orbitals miss, as their mean shows. Atoms' moments are Hirshfeld's. A slab's gap and edges are those of the whole thin slab at its k-points, surface states and underside included, so they aren't the material's own. Those points omit Γ, so they can overstate even the slab's gap, and serve only to compare states. Where a molecule has no bound empty level, its LUMO is a state of its box. The dipole is the whole cell's, and is positive where its positive end is on top.", "in_order": [{"state": "the surface before the step", "is": "a minimum", "lengths_Å": {"Si49–Ge41": 2.54}, "bonded_neighbours_Å": {"Ge41": "Si50 2.42, Si37 2.45, Si34 2.48, Si49 2.54", "Si49": "Cl73 2.08, Cl83 2.08, Cl81 2.09, Cl82 2.64, Cl84 2.67, Ge41 2.54"}, "loewdin_charges_e": {"Ge41": -0.09, "Si49": 0.88, "mean of all atoms": 0.04}, "gap_eV": {"r²SCAN+rVV10": 1.59, "HSE06-D3(BJ)": 2.04}, "band_edges_from_the_vacuum_eV": {"r²SCAN+rVV10": {"highest_filled": -6.45, "lowest_empty": -4.86}, "HSE06-D3(BJ)": {"highest_filled": -6.77, "lowest_empty": -4.73}}, "dipole_e_Å": -0.83}, {"state": "the arriving gas", "is": "an atom of Cl", "bonded_neighbours_Å": {"Cl85": "none"}, "loewdin_charges_e": {"Cl85": 0.01, "mean of all atoms": 0.01}, "moments_muB": {"molecule": 1.0, "Cl85": 1.0}}, {"state": "the adsorbed complex", "is": "a minimum off the path, the lowest that was found with the gas whole, which may lie at another site", "energy_eV": -0.39, "lengths_Å": {"Cl85–Cl73": 2.71, "Cl85–Cl75": 3.5}, "bonded_neighbours_Å": {"Cl73": "Si49 2.11", "Cl75": "Si51 2.04", "Cl85": "none"}, "loewdin_charges_e": {"Cl73": -0.11, "Cl75": -0.15, "Cl85": -0.2, "mean of all atoms": 0.04}, "moments_muB": {"cell": 1.0, "Cl85": 0.75, "Cl73": 0.17}, "gap_eV": {"r²SCAN+rVV10": 0.74, "HSE06-D3(BJ)": 1.37}, "dipole_e_Å": -1.12}, {"state": "the path's start", "is": "a minimum", "energy_eV": -0.33, "lengths_Å": {"Si49–Cl85": 4.29, "Si49–Ge41": 2.54}}, {"state": "the saddle", "is": "a saddle", "energy_eV": 0.07, "lengths_Å": {"Si49–Cl85": 3.01, "Si49–Ge41": 2.76}, "angles_deg": {"Ge41–Si49–Cl85": 134}, "imaginary_wavenumber_per_cm": 269, "bonded_neighbours_Å": {"Ge41": "Si50 2.44, Si37 2.46, Si34 2.50, Si49 2.76", "Si49": "Cl83 2.02, Cl73 2.04, Cl81 2.05, Ge41 2.76", "Cl85": "none"}, "loewdin_charges_e": {"Ge41": -0.08, "Si49": 0.97, "Cl85": -0.36, "mean of all atoms": 0.04}, "moments_muB": {"cell": 1.0, "Cl85": 0.48}, "gap_eV": {"r²SCAN+rVV10": 0.24, "HSE06-D3(BJ)": 0.4}, "dipole_e_Å": -1.22}, {"state": "the path's end", "is": "a minimum", "energy_eV": -4.72, "lengths_Å": {"Si49–Cl85": 2.02, "Si49–Ge41": 6.61}, "bonded_neighbours_Å": {"Ge41": "Si37 2.37, Si50 2.37, Si34 2.39", "Si49": "Cl81 2.02, Cl85 2.02, Cl83 2.02, Cl73 2.03", "Cl85": "Si49 2.02"}, "loewdin_charges_e": {"Ge41": -0.04, "Si49": 1.17, "Cl85": -0.2, "mean of all atoms": 0.04}, "moments_muB": {"cell": -1.0, "Ge41": -0.46}, "gap_eV": {"r²SCAN+rVV10": 0.76, "HSE06-D3(BJ)": 1.11}, "dipole_e_Å": -0.73, "other_bonds_since_the_reactants": "Si49–Cl82 and Si49–Cl84 parted"}, {"state": "the surface after the step", "is": "a minimum", "bonded_neighbours_Å": {"Ge41": "Si37 2.37, Si50 2.37, Si34 2.38"}, "loewdin_charges_e": {"Ge41": -0.04, "mean of all atoms": 0.04}, "moments_muB": {"cell": -1.0, "Ge41": -0.46}, "gap_eV": {"r²SCAN+rVV10": 0.76, "HSE06-D3(BJ)": 1.1}, "band_edges_from_the_vacuum_eV": {"r²SCAN+rVV10": {"highest_filled": -5.72, "lowest_empty": -4.96}, "HSE06-D3(BJ)": {"highest_filled": -5.94, "lowest_empty": -4.83}}, "dipole_e_Å": -0.72}, {"state": "the leaving gas", "is": "a molecule of SiCl₄", "lengths_Å": {"Si49–Cl85": 2.02}, "bonded_neighbours_Å": {"Si49": "Cl73 2.02, Cl85 2.02, Cl83 2.02, Cl81 2.02", "Cl85": "Si49 2.02"}, "loewdin_charges_e": {"Si49": 1.19, "Cl85": -0.2, "mean of all atoms": 0.08}, "homo_lumo_gap_eV": {"r²SCAN+rVV10": 7.08, "HSE06-D3(BJ)": 7.89}}]}, "structures": {"about": "Positions in Å of the reacting groups and the atoms that hold them, with the vacuum along +z. The minima and saddles are r²SCAN+rVV10's. The slab is periodic in its plane, so two bonded atoms may be printed a cell apart.", "the path's start": "Si34 2.76 8.10 12.61; Si37 5.40 5.46 12.40; Ge41 4.20 6.74 14.10; Si49 3.46 6.16 16.47; Si50 6.20 7.74 15.02; Cl73 3.05 8.18 16.64; Cl81 5.33 5.76 17.29; Cl82 3.50 3.57 15.87; Cl83 2.27 5.47 18.02; Cl84 1.25 5.67 15.06; Cl85 5.15 8.84 19.37", "the saddle": "Si34 2.78 8.10 12.62; Si37 5.40 5.47 12.43; Ge41 4.22 6.75 14.17; Si49 3.67 6.40 16.84; Si50 6.28 7.74 15.05; Cl73 3.08 8.34 16.60; Cl81 5.47 5.54 17.31; Cl82 3.49 3.57 15.83; Cl83 2.29 5.54 18.05; Cl84 1.33 5.70 14.99; Cl85 4.53 7.82 19.35", "the path's end": "Si34 2.73 8.16 12.43; Si37 5.45 5.42 12.25; Ge41 4.18 6.78 13.73; Si49 3.50 4.87 20.01; Si50 5.98 7.62 15.02; Cl73 2.47 6.05 18.72; Cl81 5.48 5.14 19.74; Cl82 4.33 4.09 16.39; Cl83 3.01 2.94 19.69; Cl84 1.75 5.55 15.15; Cl85 3.01 5.38 21.91"}, "notes_on_the_results": {"doubts": ["The layer is crowded, with a Cl of the reacting atom 3.10 Å from another atom's, and the energies include that strain or its relief.", "By the path's end, Si49–Cl82 and Si49–Cl84 parted too. The equation doesn't show that, and the energies include it.", "Another proposed path, which might be lower, came to nothing in DFT. The etchant had already reacted where the path began."]}, "run_times": ["r²SCAN+rVV10 relaxation, with the learned potential PET-MAD choosing the steps, 12 runs (80 to 85 atoms): 29 to 923 s each on 16 vCPUs (AMD EPYC, Intel Xeon).", "r²SCAN+rVV10 single point, with a search for lower electronic states, 15 runs (80 to 85 atoms): 59 to 499 s each on 16 vCPUs (AMD EPYC, Intel Xeon, Intel Xeon 6975P-C).", "search for the lowest product with the learned potential PET-MAD and D3(BJ), 3 runs (82 to 85 atoms): 116 to 363 s each on 16 vCPUs (AMD EPYC).", "r²SCAN+rVV10 relaxation of a molecule in the DFT code, with the learned potential PET-MAD choosing the steps, 4 runs (1 to 5 atoms): 10 to 75 s each on 8 vCPUs (AMD EPYC, AMD EPYC 9755).", "r²SCAN+rVV10 single point of a molecule in the DFT code, with a search for lower electronic states, 4 runs (1 to 5 atoms): 13 to 127 s each on 8 vCPUs (AMD EPYC, AMD EPYC 9755).", "relaxations with the learned potential PET-MAD and D3(BJ) (84 atoms): 291 s on 8 vCPUs (AMD EPYC).", "search for the step's paths with the learned potential PET-MAD and D3(BJ) (85 atoms): 436 s on 16 vCPUs (AMD EPYC).", "starts for a second search with the learned potential PET-MAD and D3(BJ) (85 atoms): 81 s on 8 vCPUs (Intel Xeon).", "searches for saddles and their ends with a learned potential, and not DFT (85 atoms): 84 s on one shared H100.", "single points on a second search's paths with the learned potential PET-MAD and D3(BJ) (85 atoms): 69 s on 4 vCPUs (AMD EPYC).", "r²SCAN+rVV10 search for saddles and their ends in the DFT code, with the learned potential PET-MAD choosing the steps (85 atoms): 19,873 s on 16 vCPUs (Intel Xeon 6975P-C).", "first guesses at the step's saddles with the learned potential PET-MAD and D3(BJ) (85 atoms): 140 s on 16 vCPUs (AMD EPYC).", "relaxations with a learned potential, and not DFT (80 atoms): 9 s on one shared H100.", "checks of the proposed structures with the learned potential PET-MAD and D3(BJ) (85 atoms): 59 s on 8 vCPUs (AMD EPYC).", "rev-vdW-DF2 single point of a molecule in the DFT code, with a search for lower electronic states, 2 runs (1 to 5 atoms): 12 to 102 s each on 8 vCPUs (AMD EPYC).", "RPBE single point of a molecule in the DFT code, with a search for lower electronic states, 2 runs (1 to 5 atoms): 7 to 35 s each on 8 vCPUs (AMD EPYC).", "HSE06-D3(BJ) single point of a molecule in the DFT code, with a search for lower electronic states, 2 runs (1 to 5 atoms): 13 to 33 s each on 8 vCPUs (AMD EPYC).", "rev-vdW-DF2 single point, with a search for lower electronic states (84 atoms): 67 s on 16 vCPUs (Intel Xeon).", "RPBE single point, with a search for lower electronic states (84 atoms): 43 s on 16 vCPUs (AMD EPYC).", "HSE06-D3(BJ) single point, with a search for lower electronic states (84 atoms): 16 s on one H200.", "rev-vdW-DF2 single points on 4 structures in the DFT code, with a search for lower electronic states (85 atoms): 669 s on 16 vCPUs (AMD EPYC 9755).", "RPBE single points on 4 structures in the DFT code, with a search for lower electronic states (85 atoms): 542 s on 16 vCPUs (Intel Xeon).", "HSE06-D3(BJ) single points on 4 structures in the DFT code, with a search for lower electronic states (85 atoms): 2,284 s on 16 vCPUs (Intel Xeon 6975P-C).", "r²SCAN+rVV10 force constants by finite differences in the DFT code, 5 runs (80 to 85 atoms): 439 to 2,907 s each on 16 vCPUs (AMD EPYC, Intel Xeon, Intel Xeon 6975P-C).", "r²SCAN+rVV10 force constants by finite differences in the DFT code, 2 runs (1 to 5 atoms): 55 to 80 s each on 8 vCPUs (AMD EPYC).", "search for open lines to the bond with the learned potential PET-MAD and D3(BJ) (85 atoms): 1,197 s on 16 vCPUs (AMD EPYC).", "r²SCAN+rVV10 search for a direct attack in the DFT code, with the learned potential PET-MAD choosing the steps, 5 runs (85 atoms): 1,977 to 6,466 s each on 16 vCPUs (AMD EPYC, Intel Xeon).", "single points of a molecule or a capped cluster in HSE06-D3(BJ), ωB97M-V, r²SCAN+rVV10, in a triple-zeta basis, in the DFT code, 4 runs (29 to 30 atoms): 39 to 589 s each on 16 vCPUs (Intel Xeon).", "single points of a molecule or a capped cluster in HSE06-D3(BJ), ωB97M-V, r²SCAN+rVV10, in a triple-zeta basis, in the DFT code, 3 runs (1 to 25 atoms): 4 to 122 s each on 8 vCPUs (AMD EPYC, Intel Xeon)."]}